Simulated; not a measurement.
{"formula": "HfNI", "space_group": "R-3m", "property": "electric field gradients and quadrupole couplings", "method": {"name": "r²SCAN+rVV10", "program": "dft", "known_error": "In our tests on 74 crystals, 83 quadrupole couplings of various elements lay typically 10% from the measured ones, and within 25% four times in five, though small ones can be far off."}, "notes": ["The gradients are for atoms at rest. Vzz is the tensor's principal value of largest size. A coupling is the size of eQVzz/h, for the isotope's tabulated quadrupole moment Q (Stone, IAEA, INDC(NDS)-0833, 2021).", "Spin–orbit coupling is left out, which can move the gradients at and beside Hf and I. In our tests it moved some heavy elements' by next to nothing, and Bi's in Bi₂Se₃ by over half.", "The remaining notes are on the crystal's structure and ground state.", "A real form can lie above another if it is made at high pressure or temperature. DFT can also misrank two forms, as r²SCAN puts rutile above anatase, and hcp Co above bcc.", "The gap in r²SCAN+rVV10 is typically 20 to 30% too narrow, by our tests.", "With spin–orbit coupling a gap in r²SCAN+rVV10 is usually too narrow, so it needn't be nearer the real one than the gap without."], "caution": "The crystal's structure or ground state is in some doubt; see the notes after the results.", "values": {"sites": {"Hf": {"Vzz_1e21_V_per_m2": 3.02, "asymmetry": 0.0, "isotope": "177Hf", "quadrupole_coupling_size_MHz": 246, "highest_NQR_line_MHz": 52.8}, "N": {"Vzz_1e21_V_per_m2": -1.43, "asymmetry": 0.0, "isotope": "14N", "quadrupole_coupling_size_MHz": 0.705, "highest_NQR_line_MHz": 0.529}, "I": {"Vzz_1e21_V_per_m2": 18.3, "asymmetry": 0.0, "Vzz_axis": "along c", "isotope": "127I", "quadrupole_coupling_size_MHz": 304, "highest_NQR_line_MHz": 91.3}}}, "structure": {"cell": {"a": 3.688, "c": 31.475}, "sites": [["Hf", "6c", 0, 0, 0.2068], ["N", "6c", 0, 0, 0.1392], ["I", "6c", 0, 0, 0.3901]], "relaxed_in": "r²SCAN+rVV10", "starting_structure": "a calculated one from the Materials Project"}, "ground_state": {"method": "r²SCAN+rVV10", "program": "dft", "energy_above_hull_meV_per_atom": 40, "magnetic_order": "none"}, "notes_on_the_results": {"notes": ["By Löwdin's projections, I's p orbital along the axis of Vzz holds 1.70 electrons, and the two across it 1.77 each on average. These counts move charge from anions to cations, so they compare only between sites with like neighbours, and to about 0.03 electron. In our tests an imbalance of under 0.2 electron followed the gradient poorly.", "The remaining notes are on the crystal's structure and ground state.", "The crystal lies 40 meV per atom above another structure of this formula, one built by analogy with a form of ZrNI, in space group Pmmn."]}, "run_times": {"this_property": ["r²SCAN+rVV10 single point with electric field gradients (6 atoms, 432 k-points): 13 s on 4 vCPUs (AMD EPYC).", "r²SCAN+rVV10 single point (6 atoms, 432 k-points): 9 s on 4 vCPUs (AMD EPYC).", "Together these used 88 vCPU-seconds."]}}